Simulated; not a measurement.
{"formula": "SrScAs", "space_group": "P4/nmm", "property": "plasma frequency and Fermi velocity", "method": {"name": "r²SCAN+rVV10", "program": "The DFT code and BoltzTraP2 26.3.1", "known_error": "In our tests on 28 metals, its plasma frequencies missed the measured ones by 13% in the median and were mostly too high, most of all in the magnets Fe and FeSn, at 1.7 and 2.6 times the measured."}, "notes": ["BoltzTraP2 interpolated the bands from 720 irreducible k-points. The sums over the Fermi surface are at 300 K, without spin–orbit coupling. The plasma frequency is Drude's, unscreened. All electrons are taken to have one mean free path λ, which isn't calculated. Correlations that make electrons heavier are left out.", "These are the figures of the magnetic order that is given, and can change much with that order.", "The remaining notes are on the crystal's structure and ground state.", "r²SCAN+rVV10 can give a metal moments that are too large, or that the real one lacks, and can choose the wrong order."], "values": {"plasma_frequency_eV": 2.31, "rms_fermi_velocity_1e5_m_per_s": 3.27, "resistivity_times_mean_free_path_1e-16_ohm_m2": 33.4, "lowest_plasma_frequency_eV": 2.06, "highest_plasma_frequency_eV": 2.43, "resistivity_times_mean_free_path_along_best_axis_1e-16_ohm_m2": 27.9, "resistivity_times_mean_free_path_along_worst_axis_1e-16_ohm_m2": 55.3, "spin_polarisation_of_current_percent": 34}, "structure": {"origin_choice": 2, "cell": {"a": 4.257, "c": 9.709}, "sites": [["Sr", "2c", 0.25, 0.25, 0.3183], ["Sc", "2a", 0.75, 0.25, 0], ["As", "2c", 0.25, 0.25, 0.8144]], "relaxed_in": "r²SCAN+rVV10", "starting_structure": "a calculated one from the Alexandria database"}, "ground_state": {"method": "r²SCAN+rVV10", "program": "dft", "energy_above_hull_meV_per_atom": 86, "magnetic_order": "ferromagnetic"}, "notes_on_the_results": {"notes": ["The plasma frequency is 2.43 eV in the ab plane and 2.06 along c, with a root mean square of 2.31.", "The resistivity times λ is 27.9 × 10⁻¹⁶ Ω m² in the ab plane and 55.3 along c, with a harmonic mean of 33.4.", "The mean plasma frequency is 1.89 eV for the majority spin and 1.33 eV for the minority spin, which add in squares. In these sums the two spins have 0.25 and 0.31 states per eV and atom, with root-mean-square velocities of 3.99 and 2.54 × 10⁵ m/s. With one relaxation time, the current's spin polarisation is 34%, in favour of the majority spin."]}, "run_times": {"this_property": ["r²SCAN+rVV10 single point with band energies, 7 runs (6 atoms, 512 k-points, spin-polarised): from 20 s (bands at 288 k-points) to 41 s (bands at 320 k-points) on 16 vCPUs (Intel Xeon), summing to 3.7 min.", "BoltzTraP2, band interpolation and Boltzmann transport, 4 runs (6 atoms): from 3 s (8 bands, 56 irreducible k-points) to 6 s (9 bands, 720 irreducible k-points) on 4 vCPUs (AMD EPYC), summing to 15 s.", "Together these used 61 vCPU-minutes."]}}